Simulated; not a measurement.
{"formula": "HfCrB4", "space_group": "Cmmm", "property": "magnetocrystalline anisotropy and orbital moments", "method": {"name": "r²SCAN with spin–orbit coupling, in the projected form, by second variation, summed by tetrahedra", "program": "dft", "known_error": "On 20 ferromagnetic metals in our tests, given their measured structures and orders, it had the measured easy direction for 16 and the anisotropy constant within a factor of two for 10, but another order can reverse its sign. r²SCAN has no unique form for spins that can tilt. On 60 random magnets with small cells, in the DFT code but with smearing, older PAW data and coarser k-meshes, the spin–orbit part in its multicollinear form, which we trust less, differed from the projected form's by a median of 21%, and had the other sign for 6. In the projected form, second variation came within 10% of self-consistent runs for 56 of the 58 of those that had both."}, "notes": ["In the calculated order, spins are opposed in all of the Cr–Cr pairs at 2.46 Å and in none at 3.27 Å. The real crystal's pattern can be another.", "With so heavy an element, second variation can be a third off a self-consistent result.", "The anisotropy is for 0 K, and includes the dipolar energy. We haven't tested the orbital moments against measurements.", "The remaining notes are on the crystal's structure and ground state.", "r²SCAN puts the magnetic metals Cr, Fe and Co too low in energy beside many of their compounds, so one that has been made can seem unstable, most of all where that element is among its competing phases.", "r²SCAN can give a metal moments that are too large, or that the real one lacks, and can choose the wrong order."], "structure": {"cell": {"a": 7.142, "b": 9.133, "c": 3.266}, "sites": [["Hf", "4i", 0, 0.1987, 0], ["Cr", "4g", 0.3275, 0, 0], ["B", "4h", 0.1203, 0, 0.5], ["B", "4j", 0, 0.4058, 0.5], ["B", "8q", 0.2248, 0.3409, 0.5]], "relaxed_in": "r²SCAN", "starting_structure": "a calculated one, made by putting other elements into a structure from the Materials Project or the Crystallography Open Database and relaxing it with the learned potential PET-OMat"}, "values": {"anisotropy_constant_MJ_per_m3": 0.078, "anisotropy_energy_meV_per_magnetic_atom": 0.026, "easy_axis": "a", "hard_axis": "b", "direction_is_clear_of_the_k_point_error": false, "orbital_moments_μB": {"spins along a": {"Cr": 0.003}, "spins along c": {"Cr": 0.01}}}, "ground_state": {"method": "r²SCAN", "program": "dft", "energy_above_hull_meV_per_atom": 22, "magnetic_order": "antiferromagnetic"}, "notes_on_the_results": {"notes": ["Spin–orbit coupling is added to the collinear state by second variation. In r²SCAN the spin moments within atomic spheres are Cr ±1.21 μB.", "The easiest direction comes out as a. Spins along c cost 0.0260 meV per magnetic atom more, and along b, the hardest, 0.2051. The barrier between the first two is K = 0.078 MJ/m³, to within about 0.041 from the k-points and how they are summed. K is too near its error, so which direction is easier isn't settled.", "In meV per magnetic atom, the energy along c less that along a is made of +0.0365 from spin–orbit coupling in second variation with smearing, +0.0095 from removing the smearing and −0.0200 from the dipolar fields between the atoms (without a sample's shape). Half the change in each element's spin–orbit energy is Hf +0.0174, Cr +0.0136, B +0.0000. That splits what two elements cause together equally between them, and would add up to the first part if second order were exact.", "Orbital moments are means over a site's atoms, projected on orthogonalised (Löwdin) atomic orbitals, in second variation, and positive where parallel to the atom's spin.", "The dipolar part is summed over the spin density of the run without spin–orbit coupling. It leaves out each atom's field on itself, taking an atom to be all the points that lie nearest to it. With touching spheres as the atoms, it would be −0.019 meV per magnetic atom, in place of −0.020.", "In its projected form, r²SCAN sees the spin density only along the direction that is being tested, so a tilt of the spins away from that direction has no exchange field.", "The finest k-mesh has 1,600 points. The directions' energies are summed on it by tetrahedra, which have no smearing but converge more slowly with the k-mesh. The density, the spin and orbital moments and the elements' shares have a Gaussian smearing of 0.1 eV. The PAW data and the cutoff, of 528 eV, are the defaults of the DFT code."]}, "run_times": {"this_property": ["r²SCAN single point (24 atoms, 200 k-points, spin-polarised): 32 s on 8 vCPUs (Intel Xeon).", "NumPy and SciPy, dipolar sum over the spin density: 10 s on 8 vCPUs (Intel Xeon).", "r²SCAN single point with force-theorem magnetic anisotropy, continued from the converged state (24 atoms, 200 k-points, 1,600-point k-mesh for the non-self-consistent bands, spin-polarised): 5.2 min on 8 vCPUs (Intel Xeon).", "Together these used 47 vCPU-minutes."]}}